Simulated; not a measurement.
{"material": "amorphous Si₁₄Sb₇Te₇₉", "family": "chalcogenide glasses", "design": {"Ge": 0, "As": 0, "Sb": 7, "Si": 14, "Ga": 0, "chalcogens": {"Te": 100}}, "nominal_atomic_percent": {"Si": 14, "Sb": 7, "Te": 79.0}, "method": "One small cell of this glass, which a learned potential quenched from the melt. r²SCAN-D3 in the DFT code relaxed the atoms without spin, in a cell whose volume the potential had set, and HSE06 was run on the result. A gap lies between a cell's highest filled and lowest empty levels at Γ. The gap without tail states leaves about four orbitals per hundred atoms out of each band. The formation energy is from the elements' crystals, with no correction. The quench is many orders of magnitude faster than any real melt's, and the glass has no hydrogen or pores, so a deposited film may be denser or lighter. This composition may crystallise or unmix when it is really melted. In tests r²SCAN-D3 lowered the potential's resting cells by 20 to 75 meV/atom, so the potential's structures are approximate. No glass with Sb and without Ge was compared with measurements. In such selenides this potential has given Sb four Se at 2.72 Å, where measured Ge–Ga–Sb–Se glasses have three at 2.58 Å, so this network may be its artefact.", "check_against_measurements": "None of these values has been checked against measurements.", "atoms_in_the_cell": {"Sb": 4, "Si": 12, "Te": 63}, "shows_crystalline_order": false, "formation_energy_ev_per_atom": 0.052, "r2scan_gap_ev": 0.658, "r2scan_gap_without_tail_states_ev": 1.075, "hse06_gap_ev": 0.97, "hse06_gap_without_tail_states_ev": 1.434, "relaxation": {"converged": true, "steps": 27, "energy_change_ev": -2.795, "largest_force_left_ev_per_angstrom": 0.046}, "structure_from_the_learned_potential": {"cubic_cell_side_angstrom": 14.169, "positions_angstrom": {"Sb": [[10.532, 6.074, 11.891], [13.338, 12.489, 1.064], [8.153, 13.396, 13.382], [2.151, 1.67, 11.35]], "Si": [[8.886, 12.977, 9.285], [1.006, 9.345, 8.084], [2.71, 2.76, 3.992], [10.256, 0.883, 2.406], [10.413, 13.884, 5.898], [2.373, 2.046, 7.625], [8.979, 9.87, 11.265], [1.046, 9.788, 1.969], [9.658, 7.178, 1.575], [11.1, 12.134, 9.319], [2.828, 6.463, 2.934], [4.36, 3.912, 5.244]], "Te": [[3.868, 12.818, 12.272], [3.907, 12.53, 5.171], [2.313, 4.485, 11.657], [1.023, 11.761, 8.798], [6.883, 6.378, 7.876], [5.216, 10.877, 14.038], [1.859, 12.184, 1.887], [11.384, 7.809, 14.009], [6.028, 11.017, 4.244], [6.564, 2.945, 5.964], [5.071, 5.996, 4.0], [9.256, 6.239, 5.504], [8.145, 13.509, 6.943], [3.062, 6.566, 0.425], [13.194, 9.131, 6.504], [10.457, 4.337, 8.877], [0.38, 1.886, 9.155], [11.036, 6.03, 3.344], [3.043, 4.476, 7.33], [11.025, 2.169, 5.803], [6.662, 9.264, 6.396], [2.253, 8.719, 3.899], [11.166, 1.772, 10.002], [7.72, 5.758, 0.755], [6.065, 8.403, 1.41], [1.498, 1.089, 5.457], [11.019, 9.65, 9.785], [2.797, 10.696, 10.878], [10.64, 0.426, 14.14], [12.359, 13.266, 11.195], [12.765, 10.059, 2.455], [7.934, 7.606, 11.534], [8.222, 2.387, 2.286], [6.374, 12.873, 1.52], [13.454, 3.489, 0.322], [13.459, 4.939, 12.123], [10.074, 12.839, 3.609], [12.28, 12.654, 7.124], [3.294, 8.668, 7.191], [13.479, 5.858, 9.008], [4.992, 8.789, 11.612], [1.305, 8.68, 13.894], [13.492, 6.428, 6.286], [9.463, 4.036, 13.529], [6.641, 0.937, 4.029], [0.095, 1.139, 13.338], [5.237, 4.463, 11.315], [9.405, 8.956, 6.012], [13.653, 11.168, 12.759], [0.724, 7.969, 10.196], [9.491, 10.884, 13.505], [8.469, 9.208, 2.542], [4.362, 0.941, 8.772], [4.45, 7.064, 9.36], [7.218, 11.254, 10.074], [4.715, 12.501, 7.806], [4.814, 3.508, 0.947], [1.114, 4.674, 3.466], [12.255, 2.135, 3.296], [8.528, 0.958, 10.611], [7.639, 4.096, 9.368], [5.724, 2.151, 12.835], [3.2, 1.473, 1.887]]}}, "structure_relaxed_by_dft": {"cubic_cell_side_angstrom": 14.169, "positions_angstrom": {"Sb": [[10.406, 6.472, 11.222], [13.148, 12.48, 1.201], [8.186, 13.527, 13.531], [2.691, 1.83, 11.273]], "Si": [[8.997, 13.34, 9.371], [0.811, 8.826, 8.361], [2.872, 2.821, 4.066], [10.33, 0.995, 2.467], [10.602, 14.124, 6.016], [2.572, 1.811, 7.542], [8.902, 10.201, 11.085], [0.632, 9.473, 1.996], [9.721, 7.363, 1.099], [11.196, 12.472, 9.455], [2.737, 6.432, 3.019], [4.404, 3.993, 5.442]], "Te": [[3.573, 12.925, 12.116], [4.29, 11.743, 5.03], [2.149, 4.506, 11.936], [0.861, 10.971, 9.674], [6.611, 6.064, 7.662], [5.335, 10.886, 0.348], [1.716, 11.691, 1.549], [11.276, 8.135, 13.411], [6.889, 10.991, 4.79], [6.813, 3.296, 5.872], [4.969, 6.076, 4.123], [9.554, 5.89, 4.754], [8.336, 13.849, 7.042], [3.208, 6.892, 0.593], [13.307, 9.478, 6.616], [9.309, 4.654, 8.568], [0.795, 1.352, 9.231], [11.26, 6.118, 2.631], [3.076, 4.299, 7.568], [11.031, 2.432, 5.738], [7.25, 8.913, 6.774], [1.879, 8.586, 4.023], [10.92, 2.497, 9.82], [7.743, 6.151, 0.098], [6.17, 8.532, 1.754], [1.65, 1.014, 5.32], [10.892, 9.989, 9.541], [2.249, 10.573, 12.119], [10.694, 0.646, 0.029], [12.608, 13.601, 11.243], [12.419, 10.066, 2.536], [7.924, 7.895, 10.838], [8.187, 2.323, 2.378], [6.721, 12.802, 1.743], [13.797, 2.738, 0.225], [13.539, 4.315, 12.169], [10.323, 12.997, 3.771], [12.455, 13.012, 7.331], [3.198, 8.292, 7.598], [12.767, 5.38, 7.889], [4.873, 9.111, 11.612], [0.554, 7.687, 0.209], [13.916, 6.875, 5.748], [9.555, 4.429, 12.921], [6.587, 1.053, 4.178], [1.168, 0.598, 13.331], [5.635, 4.652, 11.558], [9.855, 8.215, 6.291], [13.187, 11.356, 12.721], [13.906, 7.041, 9.82], [9.415, 10.984, 13.43], [8.704, 9.209, 2.495], [4.745, 0.617, 8.073], [3.498, 7.25, 10.163], [7.175, 11.755, 10.112], [3.811, 12.209, 7.676], [5.394, 3.999, 1.287], [1.1, 4.617, 3.608], [12.341, 2.263, 3.307], [8.732, 1.213, 10.845], [6.676, 3.582, 9.122], [5.894, 2.413, 13.196], [3.501, 1.975, 1.806]]}}, "run_times": ["a learned potential's quench at 0.5 K/ps in LAMMPS, 4 melts to a run, 4 runs (400 atoms): 3,689 to 4,272 s each on 4 vCPUs (Intel Xeon).", "a learned potential's quench of 6 small cells in LAMMPS (80 atoms): 192 s on 4 vCPUs (AMD EPYC).", "r²SCAN-D3 relaxation, 6 runs (79 to 81 atoms): 160 to 524 s each on 16 vCPUs (AMD EPYC).", "r²SCAN-D3 single point, 6 runs (79 to 81 atoms): 9 to 28 s each on 16 vCPUs (AMD EPYC, Intel Xeon).", "HSE06 single point, 6 runs (79 to 81 atoms): 25 to 77 s each on 16 vCPUs (AMD EPYC)."]}